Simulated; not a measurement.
{"fragment": "HCOO", "formula": "CHO2", "covered_by": "O*, 12 in the cell, or 10.7 a nm²", "face": "Mo(110)", "about": "Part of a network of reactions for the thermal atomic layer deposition of Mo on itself. The slab was cut from the crystal at rev-vdW-DF2's lattice (a = 3.149 Å), and is 6.7 Å thick, with its lowest 50% of atoms held. In rev-vdW-DF2's tests of this slab with Cl, CO and an adatom, a finer k-mesh than the energies' moved an energy of adsorption by up to 0.03 eV (1.5%), a wider cell (where the site was the same) by 0.02 eV (0.8%), and more held layers by 0.02 eV (0.9%), where the percentages are of those energies' mean size. ", "method": "Plane-wave PAW DFT in our DFT code. rev-vdW-DF2 made the structures and vibrations, from starts that learned potentials proposed, and r²SCAN+rVV10, optB88-vdW and RPBE are single points on those structures. optB88-vdW is close kin to rev-vdW-DF2, so their agreement shows little. RPBE has no dispersion, so it binds large fragments too weakly, to the slab and to each other. A star marks what is adsorbed. Energies are electronic, with no zero-point energy unless they say so. PET-MAD ran with D3 dispersion. The slab is Mo64, with its lowest 32 atoms held, in a cell of 1.12 nm² by 22.5 Å, with a dipole correction. Its k-mesh is 2×2 shifted for structures and 3×3 for energies, which are extrapolated from a Gaussian smearing of 0.2 eV. Each energy had a search for lower electronic states. rev-vdW-DF2's also tested for a magnet, and the other methods have spin only where it found one. In a bond or a structure the slab's atoms are marked (s) and the layer's (l), and z is from the slab's highest atom under the layer alone. Atoms count as bonded within 1.22 times the sum of their covalent radii plus 0.1 Å, and hollows of different stacking aren't told apart. Wavenumbers are with the slab held still, so by the reduced mass the stretch of a bond to one of its atoms is too low, by up to about half where that atom is much the lighter. The layer is held still too, so the stretch of a heavy atom's bond to one of its light atoms can be several times too low. The layer's copies are spectators, and whatever the equation names is added to them. Every structure has that same count, which stay whole on the slab but are arranged anew, and its energy is taken against the layer alone, as its own search arranged it, which needn't be the lowest way. What is added can squeeze the spectators into the rest of a small cell, which can cost more than on a wide face at this coverage. Only a metal atom that is added, bare or in a complex, may bond to spectators, and not if one of its ligands is their like. Any other bond to one counts as another species, and so as another step. Whether such a layer would form, or last at a process's temperature, isn't tested here.", "the_layer_alone_in_rev-vdW-DF2": {"copies_by_their_bonds": {"O to 3 Mo": 11, "O to 4 Mo": 1}}, "known_errors": ["Against 9 binding energies of H, O and small molecules on Ru, Rh and Ir, derived from measurements, the mean absolute error was 0.33 eV (29% of the mean size) in rev-vdW-DF2, 0.49 (43%) in r²SCAN+rVV10, 0.33 (29%) in optB88-vdW and 0.29 (25%) in RPBE. In rev-vdW-DF2, all of them were too strong. RPBE's error is mostly that of NH₃ and two alkanes, which it binds too weakly or not at all. In rev-vdW-DF2, 7 differences between them of over 0.2 eV (0.61 on average) were 25% off, and 100% had the right sign. So rev-vdW-DF2 missed our pass mark (0.2 eV and 25%, with differences under 50% off and 85% right in sign). Trends between faces are barely tested. No measured case had a halogen, a precursor or a large ligand, or was on Mo or a compound.", "That check is of clean faces. Among spectators only two values were checked, water's binding among O on Ru and CO's barrier to burning among O on Rh (with 0.44 of a layer, against the measured 0.5), and the mean absolute error was 0.18 eV (20% of the mean size) in rev-vdW-DF2, 0.33 (37%) in r²SCAN+rVV10, 0.18 (21%) in optB88-vdW and 0.27 (30%) in RPBE. These are too few for a pass.", "A lower arrangement may exist. A fragment that is no step's reactant has seldom had such a start.", "Of 161 random states and tops on covered faces, a search twice as long from another seed found one lower by over 0.1 eV for 29 (18%), by 1.12 eV at most, and only a higher one for 25. It found one for 1 of the 2 that had none.", "In 14 random cases with no spin in the narrower cells, VASP's r²SCAN+rVV10 gave the saddles' heights over their two ends within 0.008 eV of this program's on average (1.0% of their mean size), and 0.04 eV at worst."], "search": "The learned potential PET-MAD relaxed 72 starts, and then 32 changes to the lowest. Some were set aside, as it broke up (1 start). Another learned potential relaxed the lowest again. DFT relaxed 5 of the proposed structures.", "reaction": "2 H2O(g) + CH4(g) → HCOO* + 3.5 H2(g)", "its_energy_eV": {"covered": {"rev-vdW-DF2": 0.23, "r²SCAN+rVV10": 0.29, "optB88-vdW": 0.09, "RPBE": 1.31, "range": "1.22 eV, 254% of their mean size (0.20 eV without RPBE)", "signs": "agree"}, "clean": {"rev-vdW-DF2": -0.16, "r²SCAN+rVV10": -0.11, "optB88-vdW": -0.26, "RPBE": 0.98}}, "rise_from_the_clean_face_eV": {"rev-vdW-DF2": 0.38, "r²SCAN+rVV10": 0.4, "optB88-vdW": 0.35, "RPBE": 0.33, "range": "0.07 eV, 19% of their mean size (0.05 eV without RPBE)", "signs": "agree"}, "in_rev-vdW-DF2": {"bonded": "O to 1 Mo; O to 2 Mo", "bonded_on_the_clean_face": "O to 2 Mo (×2); C to 2 Mo", "bonds_to_the_slab_Å": {"O1–Mo(s)": [2.16], "O4–Mo(s)": [2.15, 2.44]}, "own_bonds_Å": {"O1–C2": 1.26, "C2–H3": 1.1, "C2–O4": 1.29}, "bader_charge_e": -0.62, "bader_charges_e": {"O1": -1.15, "C2": 1.56, "H3": 0.12, "O4": -1.15}, "work_function_eV": {"the_layer_alone": 5.94, "with_it": 5.65}, "wavenumbers_cm-1": "110 150 183 283 315 336 731 967 1249 1324 1468 3011", "to_the_nearest_spectators_Å": ["O4–O(l) 2.72", "O4–O(l) 2.81", "C2–O(l) 3.12"], "structure_Å": "O1 0.00 0.00 1.95; C2 0.10 1.15 2.45; H3 0.27 1.24 3.54; O4 0.03 2.24 1.78; Mo(s) -0.20 -0.23 -0.19; Mo(s) -1.09 2.44 -0.04; Mo(s) 1.57 2.54 -0.10; O(l) -2.42 1.33 1.05; O(l) 1.97 4.16 1.08; O(l) 2.86 1.56 1.06"}, "run_times": ["a search for a fragment's layers with the learned potential PET-MAD (89 atoms): 1,288 s on 16 vCPUs (AMD EPYC).", "anneals by molecular dynamics, and relaxations with a learned potential, and not DFT (76 atoms): 125 s on one shared H100.", "relaxations with a learned potential, and not DFT, 2 runs (76 to 80 atoms): 1 to 2 s each on one shared H100.", "rev-vdW-DF2 relaxation of a slab in our DFT code, 10 runs (76 to 80 atoms): 40 to 218 s each on 16 vCPUs (AMD EPYC, Intel Xeon).", "rev-vdW-DF2 single point on a slab in our DFT code, with a search for lower electronic states, 4 runs (76 to 80 atoms): 17 to 774 s each on 16 vCPUs (AMD EPYC, Intel Xeon).", "a search for a fragment's poses with the learned potential PET-MAD (68 atoms): 319 s on 16 vCPUs (AMD EPYC).", "a search for a fragment's poses among spectators with the learned potential PET-MAD (80 atoms): 250 s on 16 vCPUs (AMD EPYC).", "r²SCAN+rVV10 single point on a slab in our DFT code, with a search for lower electronic states, 2 runs (76 to 80 atoms): 117 to 287 s each on 16 vCPUs (AMD EPYC).", "optB88-vdW single point on a slab in our DFT code, with a search for lower electronic states, 2 runs (76 to 80 atoms): 35 to 170 s each on 16 vCPUs (AMD EPYC, Intel Xeon).", "RPBE single point on a slab in our DFT code, with a search for lower electronic states, 2 runs (76 to 80 atoms): 31 to 38 s each on 16 vCPUs (AMD EPYC).", "rev-vdW-DF2 force constants of an adsorbate by finite differences in our DFT code (80 atoms): 1,217 s on 16 vCPUs (Intel Xeon)."]}